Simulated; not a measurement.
{"formula": "Ge5Si11", "space_group": "Cm", "property": "point defect", "of": {"defect": "N on Ge's site", "site": ["Ge", "2a", 0.528, 0, 0.6073]}, "method": {"name": "HSE06 supercell at one k-point, with the atoms held where r²SCAN left them after a search in PBEsol, and corrected for its size", "program": "VASP 6.6.1, with our DFT code for the band gap and the permittivities, and pydefect 0.10.1 for the correction"}, "notes": ["Only the nearest neighbours are listed, so longer bonds may be left out."], "structure": {"cell": {"a": 27.809, "b": 3.895, "c": 13.492, "beta": 113.83}, "sites": [["Ge", "2a", 0, 0, 0], ["Ge", "2a", 0.028, 0, 0.3565], ["Ge", "2a", 0.1241, 0, 0.4375], ["Ge", "2a", 0.4036, 0, 0.1725], ["Ge", "2a", 0.528, 0, 0.6073], ["Ge", "2a", 0.6534, 0, 0.0443], ["Ge", "2a", 0.7478, 0, 0.6263], ["Ge", "2a", 0.7795, 0, 0.4808], ["Ge", "2a", 0.8702, 0, 0.0582], ["Ge", "2a", 0.9038, 0, 0.9169], ["Si", "2a", 0.0295, 0, 0.8557], ["Si", "2a", 0.1222, 0, 0.9321], ["Si", "2a", 0.1537, 0, 0.7935], ["Si", "2a", 0.1549, 0, 0.2944], ["Si", "2a", 0.2475, 0, 0.3697], ["Si", "2a", 0.2467, 0, 0.8731], ["Si", "2a", 0.279, 0, 0.2312], ["Si", "2a", 0.2797, 0, 0.7366], ["Si", "2a", 0.372, 0, 0.3137], ["Si", "2a", 0.3721, 0, 0.8071], ["Si", "2a", 0.4039, 0, 0.6694], ["Si", "2a", 0.497, 0, 0.7498], ["Si", "2a", 0.4976, 0, 0.2463], ["Si", "2a", 0.5304, 0, 0.1109], ["Si", "2a", 0.623, 0, 0.1881], ["Si", "2a", 0.6228, 0, 0.6863], ["Si", "2a", 0.6539, 0, 0.5482], ["Si", "2a", 0.7482, 0, 0.1236], ["Si", "2a", 0.7762, 0, 0.9805], ["Si", "2a", 0.8741, 0, 0.5619], ["Si", "2a", 0.9033, 0, 0.4206], ["Si", "2a", 0.9959, 0, 0.4966]], "relaxed_in": "r²SCAN", "starting_structure": "a calculated one from the Open Quantum Materials Database"}, "values": {"host_band_gap_eV": 1.05, "stable_charges": [1, 0, -1], "transition_levels": [{"charges": "+1/0", "above_valence_band_eV": 0.16, "below_conduction_band_eV": 0.89}, {"charges": "0/-1", "above_valence_band_eV": 0.73, "below_conduction_band_eV": 0.32}]}, "ground_state": {"method": "r²SCAN", "program": "our DFT code", "energy_above_hull_meV_per_atom": 7, "magnetic_order": "none"}, "notes_on_the_results": {"notes": ["Charges from +1 to −1 were calculated, in a supercell of 96 atoms whose images lie 11.7 Å apart. There, at one mean-value k-point, away from Γ, VASP relaxed 13 defect structures with PBEsol, and then, with r²SCAN, the best at each charge that the defect held. A relaxation stops, often at its first step in the second functional, once it is predicted to gain under 4 meV more in the first or 8 meV in the second, and that gain is counted. One that runs out of steps may have up to 50 meV left. The size correction (after Kumagai and Oba) uses a static permittivity of 12.6 to 12.7 by axis. Of three sites it is on the one that is lowest at a charge of +1, by 0.01 and 0.10 eV in PBEsol. Its other charges were started only there, and on another site its levels may differ. Of the ten sites that Ge has, only three were calculated.", "VASP then ran HSE06 on three of the defect's structures and on the perfect cell, with the atoms held. Those are the states that were stable in r²SCAN or might become so, and the hybrid hasn't tested any other charge. The valence-band top is the perfect cell's highest level, moved by r²SCAN's step from its k-point to the true top, and the gap of 1.0 eV is HSE06's by our DFT code.", "As the Fermi level rises through the gap, the defect's charge goes from +1 to 0, then −1. (+1/0) lies 0.16 eV above the valence-band top and 0.89 eV below the conduction-band bottom. (0/−1) lies 0.73 eV above the valence-band top and 0.32 eV below the conduction-band bottom.", "Counting from the valence-band top, the study from r²SCAN's energies, in the same gap, has (+1/0) at 0.09 eV; (0/−1) at 0.72 eV.", "At a charge of +1, it has 4 Si at 2.03 Å, where Ge had 4 Si at 2.40 Å. At a charge of 0, with one unpaired electron and 57% of the atoms' spin on one Si, it has 3 Si at 1.85 Å, where Ge had 4 Si at 2.40 Å (of which 1 Si is now 3.18 Å away), and lies 0.6 Å off the site. At a charge of −1, it has 3 Si at 1.83 Å, where Ge had 4 Si at 2.40 Å (of which 1 Si is now 3.13 Å away), and lies 0.8 Å off the site.", "The remaining notes are on the crystal's structure and ground state.", "At its size, the gap in r²SCAN is typically 20 to 40% too narrow, by our tests, and can be under half the real one."], "on_the_method": {"known_error": "Twenty donors' levels were 0.13 eV from measured ones on average, but the eight deeper than 0.1 eV were 0.3 off and the worst 1.2."}}, "run_times": {"this_property": ["Our DFT code, r²SCAN single point (32 atoms, 20 k-points): 22 s on 4 vCPUs (AMD EPYC).", "Our DFT code, HSE06 single point with band energies (32 atoms, 20 k-points, bands at 3 k-points): 5.2 min on 32 vCPUs (AMD EPYC).", "Our DFT code, r²SCAN single point with band energies (32 atoms, 48 k-points, bands at 4 k-points): 17 s on 16 vCPUs (AMD EPYC).", "Our DFT code, r²SCAN DFPT Γ-point phonons, permittivity and Born charges with their ground state (32 atoms, 80 k-points, further k-points of its own for the field's response): 23 min on 16 vCPUs (AMD EPYC).", "pydefect, finite-size charge corrections, 14 runs: 2 to 4 s each on 4 vCPUs (AMD EPYC), summing to 37 s.", "Its runs, timed or not, include those on the perfect crystal, and the semilocal search for the defect's structures."]}}